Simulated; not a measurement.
{"formula": "KSeBr3", "space_group": "P2_1/m", "property": "relaxed structure and formation energy", "method": {"name": "r²SCAN+rVV10", "program": "dft"}, "notes": ["The hull is built from a list of measured and predicted phases of these elements, in the same method. Most of those were relaxed by a learned potential and then loosely by DFT, which in a few left the potential's cell as it was.", "A label such as Br1 counts that element's sites, in the structure's order.", "The formation energy is relative to bcc K, trigonal Se and solid Br₂.", "The gap of a halide in r²SCAN+rVV10 is typically 25 to 35% too narrow, by our tests."], "caution": "Some of these results are doubtful; see the notes after them.", "values": {"formation_energy_eV_per_atom": -0.845, "energy_above_hull_meV_per_atom": 70, "cohesive_energy_eV_per_atom": 2.46, "band_gap_eV": 2.02, "gap_is_direct": false, "least_direct_gap_eV": 2.13, "density_g_per_cm3": 3.75, "volume_Å3_per_atom": 31.68, "magnetic_order": "none", "dimensions_of_bonding": 3, "is_polar": false, "nearest_neighbours_Å": {"Se–Br": 2.6, "K–Br": 3.28}, "neighbours": {"K": "7 Br (6 at 3.28 to 3.35 and 1 at 3.92 Å) and 2 Se at 3.60 Å [1 more Br at 4.28 Å]", "Se": "4 Br (2 at 2.60 and 2 at 2.61 Å) and 2 K at 3.60 Å", "Br1": "2 Se at 2.61 Å (107° apart) and 1 K at 3.92 Å", "Br2": "1 Se at 2.60 Å and 3 K (1 at 3.28, 1 at 3.29 and 1 at 3.35 Å)"}, "lowest_mixture_of_other_formulas": [{"formula": "K2SeBr6", "space_group": "P2_1/c", "share_of_atoms": 0.9, "formation_energy_eV_per_atom": -1.016, "structure_is_by_analogy": true}, {"formula": "Se", "share_of_atoms": 0.1}], "energy_above_that_mixture_meV_per_atom": 70}, "structure": {"cell": {"a": 5.046, "b": 8.397, "c": 7.52, "beta": 96.14}, "sites": [["K", "2e", 0.2258, 0.25, 0.6572], ["Se", "2a", 0, 0, 0], ["Br", "2e", 0.7363, 0.25, 0.0886], ["Br", "4f", 0.2709, 0.4999, 0.314]], "relaxed_in": "r²SCAN+rVV10", "before_relaxation": {"source": "a calculated one from the Alexandria database", "space_group": "P2_1/m", "cell": {"a": 5.139, "b": 8.773, "c": 8.229, "beta": 101.85}, "sites": [["K", "2e", 0.2431, 0.25, 0.6352], ["Se", "2a", 0, 0, 0], ["Br", "2e", 0.748, 0.25, 0.0517], ["Br", "4f", 0.2385, 0.5053, 0.314]]}}, "notes_on_the_results": {"notes": ["DFT reaches this structure both by itself and after a learned potential has taken the relaxation's first steps. No distortion of lower symmetry was looked for, except any that an order of spins or orbitals brings, so the crystal may be unstable against one.", "Through its 4 Br, Se shares corners with 2 Se (Se–Br–Se 107°). That count leaves out K.", "Learned potentials relaxed some other structures of this formula and put them higher, and DFT didn't calculate them, so one may still be lower.", "No moments survive from a start with parallel spins.", "The band gap is indirect, from the zone-boundary point k = (0.5, 0, 0) to the zone-boundary point k = (0, 0, 0.5). The least direct gap lies at the zone-boundary point k = (0.5, 0, 0). Here k is in the reciprocal axes of the conventional cell."], "on_the_method": {"known_error": "On compounds with a large volume per atom in our tests, it missed measured formation enthalpies by 0.06 eV per atom and volumes by 1.7% on average. Its competing phases and elements may have used any of our builds. Put on one zero, their energies agreed within 0.13 meV per atom in nine of ten, but about one magnetic run in fifty ended in another state."}}, "run_times": {"relaxation_and_ground_state": ["The learned potential PET-MAD, first guess at the structure, which DFT may not use (10 atoms): 14 s on 4 vCPUs (AMD EPYC).", "r²SCAN+rVV10 single point, 2 runs (10 atoms, 36 k-points, spin-polarised): 21 to 27 s each on 4 vCPUs (Intel Xeon).", "r²SCAN+rVV10 single point (10 atoms, 144 k-points): 21 s on 16 vCPUs (Intel Xeon).", "r²SCAN+rVV10 relaxation (10 atoms, 36 k-points, 8 steps): 14 s on 16 vCPUs (Intel Xeon).", "r²SCAN+rVV10 relaxation, 2 runs (10 atoms, 20 k-points): 13 s (2 steps) and 24 s (6 steps) on 4 vCPUs (Intel Xeon).", "r²SCAN+rVV10 single point with band energies (10 atoms, 36 k-points, bands at 95 k-points): 10 s on 16 vCPUs (Intel Xeon).", "r²SCAN+rVV10 single point with band energies, 2 runs (10 atoms, 36 k-points): 15 s (bands at 11 k-points) and 21 s (bands at 29 k-points) on 4 vCPUs (Intel Xeon).", "Together these used 21 vCPU-minutes."]}}